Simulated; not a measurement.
{"formula": "GaNbO4", "space_group": "C2/m", "property": "refractive index and optical absorption", "method": {"name": "r²SCAN by independent particles, moved to HSE06's gap, without excitons, local fields, phonons or spin–orbit coupling", "program": "dft", "known_error": "In our tests on 54 crystals with direct gaps over 1.2 eV, it missed the refractive index measured below the gap by 3% on average, while Abbe numbers were about a quarter too high, and absorption near the edge was often only half the measured."}, "notes": ["The onsets share the error of HSE06's gap. In our tests on 35 oxides of early transition metals to which it gave over 4 eV, HSE06's gap was always wider than the measured one, mostly an edge of absorption, by 1.0 eV on average.", "Coordinates of k are in the reciprocal axes of the conventional cell.", "The remaining notes are on the crystal's structure and ground state.", "In a wide-gap oxide of Ti, V, Nb, Ta, Mo or W, the gap in r²SCAN is typically 0 to 15% below the measured edge of absorption, by our tests."], "structure": {"cell": {"a": 12.491, "b": 3.795, "c": 6.622, "beta": 107.9}, "sites": [["Ga", "4i", 0.1976, 0, 0.316], ["Nb", "4i", 0.1035, 0, 0.7323], ["O", "4i", 0.0543, 0, 0.3649], ["O", "4i", 0.1379, 0, 0.0162], ["O", "4i", 0.259, 0, 0.6454], ["O", "4i", 0.3621, 0, 0.2979]], "relaxed_in": "r²SCAN", "starting_structure": "a measured one from the Crystallography Open Database"}, "values": {"refractive_index_at_long_wavelengths": 2.01, "electronic_permittivity": 4.05, "refractive_index_at_589_nm": 2.06, "refractive_index_at_589_nm_by_polarisation": {"at 18° from a": 2.02, "along b": 2.05, "at 35° from c": 2.1}, "birefringence_at_long_wavelengths": 0.069, "birefringence_at_589_nm": 0.074, "abbe_number": 33, "onset_of_direct_absorption_at_1_per_μm_eV": 5.5, "onset_above_band_gap_eV": 0.38, "onset_of_direct_absorption_at_10_per_μm_eV": 5.64, "direct_absorption_at_589_nm_per_μm": 0, "efficiency_of_an_ideal_solar_cell_0.5_μm_thick_by_direct_absorption_percent": 0.0}, "ground_state": {"method": "r²SCAN", "program": "dft", "energy_above_hull_meV_per_atom": 0, "magnetic_order": "none"}, "notes_on_the_results": {"notes": ["Every transition is moved up by 1.11 eV, which makes the least direct gap 5.41 eV, as in HSE06. The band gap in HSE06 is 5.12 eV, and without phonons nothing is absorbed between the two.", "The transition across r²SCAN's least direct gap, at a point near k = (0.95, 0.39, −0.45), is forbidden or nearly so: its Kane energy 2|p|²/m is under 0.01 eV. The first transition at that point whose mean Kane energy is 1 eV or more lies 0.38 eV higher.", "Some polarisation reaches 1 per μm at 5.49 eV, and at 5.57 eV all of them do, a spread of 0.08 eV.", "Up to 12 eV, the mean ε₂, smoothed, has peaks of 6.3 at 7.0 eV and 5.1 at 9.8 eV.", "The remaining notes are on the crystal's structure and ground state.", "The crystal's relaxation began in space group C2 with 12 atoms in the primitive cell, and ended within 0.03 Å of the higher symmetry of space group C2/m."]}, "run_times": {"this_property": ["HSE06 single point with band energies (12 atoms, 36 k-points, bands at 6 k-points): 72 s on 16 vCPUs (Intel Xeon).", "r²SCAN single point with independent-particle optics, 2 runs (12 atoms, 120 k-points): 23 s (1 k-point for the optics, 31 empty bands) and 8.4 min (44 empty bands) on 4 vCPUs (Intel Xeon).", "Together these used 54 vCPU-minutes."]}}